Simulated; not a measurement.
{"formula": "CeNiSi", "space_group": "I4_1md", "property": "relaxed structure and formation energy", "method": {"name": "r²SCAN", "program": "dft", "known_error": "On alloys and other crystals with few anions or none in our tests, it missed measured formation enthalpies by 0.05 eV per atom and volumes by 1.5% on average."}, "notes": ["A learned potential took the relaxation's first steps, and DFT finished it. No distortion of lower symmetry was looked for, except any that an order of spins or orbitals brings, so the crystal may be unstable against one.", "The hull is built from a list of measured and predicted phases of these elements, in the same method. Most of those were relaxed by a learned potential and then loosely by DFT, which in a few left the potential's cell as it was.", "In our tests the cohesive energies of 22 transition metals missed by 0.4 eV per atom on average, and a compound carries its elements' errors in proportion.", "The states at the Fermi level are averaged over about 0.1 eV.", "The formation energy is relative to fcc Ce, ferromagnetic fcc Ni and diamond Si.", "r²SCAN leaves the 4f electron of trivalent Ce at the Fermi level, which can make an insulator a metal. A partly filled 4f shell has several states in r²SCAN, and a calculation can end in one that is up to 0.1 eV per atom above the lowest.", "r²SCAN can give a metal moments that are too large, or that the real one lacks, and can choose the wrong order.", "The moment on Ce is the spin alone, without the orbital moment, which opposes the spin and is usually larger."], "caution": "Some of these results are doubtful; see the notes after them.", "structure": {"cell": {"a": 4.038, "c": 13.893}, "sites": [["Ce", "4a", 0, 0, 0], ["Ni", "4a", 0, 0, 0.4121], ["Si", "4a", 0, 0, 0.5808]], "relaxed_in": "r²SCAN", "before_relaxation": {"source": "a calculated one from the Materials Project", "space_group": "I4_1md", "cell": {"a": 4.039, "c": 13.898}, "sites": [["Ce", "4a", 0, 0, 0], ["Ni", "4a", 0, 0, 0.4122], ["Si", "4a", 0, 0, 0.5808]]}}, "values": {"formation_energy_eV_per_atom": -0.741, "energy_above_hull_meV_per_atom": 4, "cohesive_energy_eV_per_atom": 5.17, "band_gap_eV": 0.0, "states_at_fermi_level_per_eV_per_atom": 1.29, "unenhanced_sommerfeld_coefficient_mJ_per_K2_per_mol_of_atoms": 3.04, "density_g_per_cm3": 6.65, "volume_Å3_per_atom": 18.88, "magnetic_order": "ferromagnetic", "kind_of_order_is_decided_in_this_method": true, "net_moment_μB_per_formula_unit": 0.59, "dimensions_of_bonding": 3, "is_polar": true, "nearest_neighbours_Å": {"Ni–Si": 2.31, "Ce–Ni": 3.02}, "neighbours": {"Ce": "6 Ni (2 at 3.02 and 4 at 3.11 Å) and 6 Si (4 at 3.07 and 2 at 3.10 Å)", "Ni": "3 Si (2 at 2.31 and 1 at 2.34 Å) and 6 Ce (2 at 3.02 and 4 at 3.11 Å)", "Si": "3 Ni (2 at 2.31 and 1 at 2.34 Å) and 6 Ce (4 at 3.07 and 2 at 3.10 Å)"}, "lowest_mixture_of_other_formulas": [{"formula": "Ce3Ni4Si4", "space_group": "Immm", "share_of_atoms": 0.611, "formation_energy_eV_per_atom": -0.781, "structure_is_from": "the Materials Project"}, {"formula": "Ce3Ni2Si2", "space_group": "R-3m", "share_of_atoms": 0.389, "formation_energy_eV_per_atom": -0.687, "structure_is_by_analogy": true}], "energy_above_that_mixture_meV_per_atom": 4}, "notes_on_the_results": {"notes": ["Another structure of this formula, one built by analogy with a form of CeNiGe, in space group P6_3/mmc, lies 2 meV per atom above the crystal, which counts as a tie, and has nearly the same volume.", "The relaxed crystal is itself among the listed phases, one from the Materials Project, and the Materials Project or the COD lists a sample in its space group."]}, "run_times": {"relaxation_and_ground_state": ["r²SCAN single point, 9 runs (6 atoms): from 20 s (400 k-points, light settings) to 2.3 min (784 k-points, spin-polarised) on 4 vCPUs (AMD EPYC), summing to 11 min.", "r²SCAN single point, 8 runs (spin-polarised): from 27 s (12 atoms, 200 k-points, light settings) to 3.8 min (24 atoms, 128 k-points, light settings) on 16 vCPUs (AMD EPYC), summing to 15 min.", "r²SCAN relaxation (6 atoms, 400 k-points, spin-polarised, 6 steps): 67 s on 16 vCPUs (AMD EPYC).", "r²SCAN single point with band energies (6 atoms, 784 k-points, bands at 184 k-points, spin-polarised): 52 s on 16 vCPUs (AMD EPYC).", "r²SCAN single point with band energies, 2 runs (6 atoms, 784 k-points, spin-polarised): 99 s (bands at 6 k-points) and 2.6 min (bands at 68 k-points) on 4 vCPUs (AMD EPYC).", "Together these used 5.6 vCPU-hours."]}}